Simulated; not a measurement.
{"formula": "Ta3CS3", "space_group": "P2_1/m", "property": "plasma frequency and Fermi velocity", "method": {"name": "r²SCAN", "program": "The DFT code and BoltzTraP2 26.3.1", "known_error": "In our tests on 28 metals, its plasma frequencies missed the measured ones by 13% in the median and were mostly too high, most of all in the magnets Fe and FeSn, at 1.7 and 2.6 times the measured."}, "notes": ["BoltzTraP2 interpolated the bands from 668 irreducible k-points. The sums over the Fermi surface are at 300 K, without spin–orbit coupling. The plasma frequency is Drude's, unscreened. All electrons are taken to have one mean free path λ, which isn't calculated. Correlations that make electrons heavier are left out."], "caution": "Some of these results are doubtful; see the notes after them.", "values": {"plasma_frequency_eV": 2.98, "rms_fermi_velocity_1e5_m_per_s": 4.6, "resistivity_times_mean_free_path_1e-16_ohm_m2": 28.8, "lowest_plasma_frequency_eV": 1.16, "highest_plasma_frequency_eV": 4.86, "resistivity_times_mean_free_path_along_best_axis_1e-16_ohm_m2": 11.8, "resistivity_times_mean_free_path_along_worst_axis_1e-16_ohm_m2": 110}, "structure": {"cell": {"a": 7.015, "b": 3.327, "c": 9.716, "beta": 90.5}, "sites": [["Ta", "2e", 0.0848, 0.25, 0.3851], ["Ta", "2e", 0.1342, 0.25, 0.8378], ["Ta", "2e", 0.6801, 0.25, 0.3666], ["C", "2e", 0.1178, 0.25, 0.6097], ["S", "2e", 0.1225, 0.25, 0.1237], ["S", "2e", 0.6168, 0.25, 0.1207], ["S", "2e", 0.619, 0.25, 0.6232]], "relaxed_in": "r²SCAN", "starting_structure": "a calculated one from the Alexandria database"}, "ground_state": {"method": "r²SCAN", "program": "dft", "energy_above_hull_meV_per_atom": 60, "magnetic_order": "none"}, "notes_on_the_results": {"notes": ["The plasma frequency is 4.86 eV along b, 1.28 at 17° from the normal to the bc plane and 1.16 at 17° from c, with a root mean square of 2.98. On their own k-mesh, these sums have 0.26 states per eV and atom at the Fermi level.", "The resistivity times λ is 11.8 × 10⁻¹⁶ Ω m² along b, 94.5 at 14° from the normal to the bc plane and 110 at 14° from c, with a harmonic mean of 28.8.", "Its free electrons move almost only along one direction. Such a metal often opens a gap by a Peierls distortion, which needs a larger cell or less symmetry than the relaxation allows."]}, "run_times": {"this_property": ["r²SCAN single point with band energies, 5 runs (14 atoms, 192 k-points): from 11 s (bands at 96 k-points) to 22 s (bands at 668 k-points) on 16 vCPUs (AMD EPYC), summing to 80 s.", "BoltzTraP2, band interpolation and Boltzmann transport, 3 runs (14 atoms, 5 bands): from 3 s (252 irreducible k-points) to 5 s (668 irreducible k-points) on 4 vCPUs (AMD EPYC), summing to 12 s.", "Together these used 22 vCPU-minutes."]}}